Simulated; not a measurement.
{"formula": "MgHgTe2", "space_group": "P3m1", "property": "relaxed structure and formation energy", "method": {"name": "r²SCAN+rVV10", "program": "dft", "known_error": "On compounds with a large volume per atom in our tests, it missed measured formation enthalpies by 0.06 eV per atom and volumes by 1.7% on average. Its competing phases and elements may have used any of our builds. Put on one zero, their energies agreed within 0.13 meV per atom in nine of ten, but about one magnetic run in fifty ended in another state."}, "notes": ["A learned potential took the relaxation's first steps, and DFT finished it. No distortion of lower symmetry was looked for, except any that an order of spins or orbitals brings, so the crystal may be unstable against one.", "The values with spin–orbit coupling rest on a further run, with no atom moved. All the others leave it out.", "The hull is built from a list of measured and predicted phases of these elements, in the same method. Most of those were relaxed by a learned potential and then loosely by DFT, which in a few left the potential's cell as it was.", "A label such as Te1 counts that element's sites, in the structure's order.", "The formation energy is relative to hcp Mg, solid Hg and trigonal Te.", "Its two gaps alone don't show whether spin–orbit coupling has inverted the bands.", "Without spin–orbit coupling, a narrow gap in r²SCAN+rVV10 of a compound of Sb, Te, Hg or Tl can be too wide as well as too narrow.", "With spin–orbit coupling a gap in r²SCAN+rVV10 is usually too narrow, unless the bands are inverted, so it needn't be nearer the real one than the gap without."], "caution": "Some of these results are doubtful; see the notes after them.", "structure": {"cell": {"a": 4.589, "c": 7.479}, "sites": [["Mg", "1a", 0, 0, 0], ["Hg", "1b", "1/3", "2/3", 0.4932], ["Te", "1a", 0, 0, 0.6251], ["Te", "1b", "1/3", "2/3", 0.1143]], "relaxed_in": "r²SCAN+rVV10", "before_relaxation": {"source": "a calculated one from the Alexandria database", "space_group": "P3m1", "cell": {"a": 4.658, "c": 7.581}, "sites": [["Mg", "1a", 0, 0, 0], ["Hg", "1b", "1/3", "2/3", 0.4937], ["Te", "1a", 0, 0, 0.6259], ["Te", "1b", "1/3", "2/3", 0.1135]]}}, "values": {"formation_energy_eV_per_atom": -0.58, "energy_above_hull_meV_per_atom": 15, "cohesive_energy_eV_per_atom": 2.47, "band_gap_eV": 0.64, "gap_is_direct": true, "least_direct_gap_eV": 0.64, "density_g_per_cm3": 5.85, "volume_Å3_per_atom": 34.1, "magnetic_order": "none", "formation_energy_with_spin_orbit_eV_per_atom": -0.584, "band_gap_with_spin_orbit_eV": 0.4, "least_direct_gap_with_spin_orbit_eV": 0.4, "dimensions_of_bonding": 3, "is_polar": true, "nearest_neighbours_Å": {"Mg–Te": 2.78, "Hg–Te": 2.83}, "neighbours": {"Mg": "4 Te (3 at 2.78 and 1 at 2.80 Å) [MgTe₄ tetrahedron]", "Hg": "4 Te at 2.83 Å [HgTe₄ tetrahedron]", "Te1": "1 Mg at 2.80 Å and 3 Hg at 2.83 Å", "Te2": "3 Mg at 2.78 Å and 1 Hg at 2.83 Å"}, "lowest_mixture_of_other_formulas": [{"formula": "HgTe", "space_group": "F-43m", "share_of_atoms": 0.5, "formation_energy_eV_per_atom": -0.161, "structure_is_from": "the Materials Project"}, {"formula": "MgTe", "space_group": "P6_3mc", "share_of_atoms": 0.5, "formation_energy_eV_per_atom": -1.029, "structure_is_from": "the Materials Project"}], "energy_above_that_mixture_meV_per_atom": 15}, "notes_on_the_results": {"notes": ["With a gap as narrow as this crystal's, r²SCAN+rVV10 can put the wrong valley lowest, as it does in Ge.", "Through its 4 Te, Mg shares corners with 6 Mg (Mg–Te–Mg 111°) and 6 Hg. Through its 4 Te, Hg shares corners with 6 Mg and 6 Hg (Hg–Te–Hg 109°).", "Another structure of this formula, one from Alexandria in space group R3m, lies 3 meV per atom below the crystal, which counts as a tie, and has nearly the same volume.", "No moments survive from a start with parallel spins.", "The band gap is direct, at Γ."]}, "run_times": {"relaxation_and_ground_state": ["The learned potential PET-MAD, first guess at the structure, which DFT may not use (4 atoms): 10 s on 4 vCPUs (Intel Xeon).", "r²SCAN+rVV10 single point, 4 runs (4 atoms): from 8 s (144 k-points) to 14 s (384 k-points) on 4 vCPUs (AMD EPYC), summing to 45 s.", "r²SCAN+rVV10 relaxation (4 atoms, 196 k-points, 5 steps): 20 s on 4 vCPUs (AMD EPYC).", "r²SCAN+rVV10 single point with band energies, 2 runs (4 atoms, 240 k-points): 9 s (bands at 7 k-points) and 18 s (bands at 117 k-points) on 4 vCPUs (AMD EPYC).", "r²SCAN+rVV10+SOC single point with band energies (4 atoms, 144 k-points, bands at 7 k-points): 19 s on 4 vCPUs (AMD EPYC).", "r²SCAN+rVV10+SOC single point with band energies (4 atoms, 144 k-points, with a search for the band edges over many further k-points): 8 s on 16 vCPUs (AMD EPYC).", "Together these used 10 vCPU-minutes."]}}